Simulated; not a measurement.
{"subject": "Diffusion of Ti along the coincidence interface of Cu(111) with C-terminated 3C-SiC(-1-1-1)", "series": ["Solutes and the host's own atoms diffusing along the coincidence interface of Cu(111) with C-terminated 3C-SiC(-1-1-1), in which the moving element changes", "Diffusion of Ti along interfaces of Cu (fcc), in which the liner or cap changes"], "method": "Plane-wave PAW r²SCAN, at a cutoff of 450 eV, with no spin–orbit coupling, zero-point energy, tunnelling or entropy. The periodic cell has 163 sites and one defect, 9.1 Å from its images. Its size is fixed, as are the atoms at its second interface, 14.4 Å away through the Cu and 10.3 Å on the other side. The perfect crystal's cell has 108 sites, and meshes that are about as dense. A learned potential proposed the defect's forms and the hops between them, some of several atoms at once, from 4.5 Å into the Cu, where heights are negative, to 1.0 Å beyond the interface. The guest wasn't tried on the sites of the SiC or inside that, where it may lie lower. An optimiser of ours then relaxed on r²SCAN's forces the forms that might be lowest, and the forms and saddles of the lowest routes, aiming at 0.03 eV/Å, on 6 k-points and with a Gaussian smearing of 0.25 eV. It passed by those of the host's hops that the potential, corrected by the case's DFT results, put about 0.3 eV or more under their route's top. Hops in which atoms pass from site to site in a ring round the cell were left out. Each relaxed hop was traced from end to end, in steps that move no atom by more than about 1 Å, so a short one may have no points but its ends and its top. No frequencies were calculated. Each energy is a single point on 34 k-points, with a search for lower electronic states, extrapolated from a smearing of 0.15 eV. There the program solves a few k-points and interpolates to the rest, and the search's trials take a coarser mesh. The other methods are such single points on r²SCAN's deciding structures, on 34 k-points, scaled to their own volume of Cu: PBEsol (390 eV, lengths × 0.9964) and RPBE (390 eV, lengths × 1.0269). Lengths, charges and moments are r²SCAN's. A route is a chain of hops that carries Ti on without end, at least partly along the named direction, and its migration barrier is its highest point over that defect's lowest form. A guest and its vacancy or extra atom travel together, within about half the cell's width, so routes on which they part are left out. Each activation energy counts from the lowest state in its own cell, so where the interface binds the mover it can have a higher one than the crystal and still carry more. An activation energy adds the cost of forming that defect from the lowest state of Ti in the same cell, with the host's atoms taken from or given to the perfect crystal.", "known_errors": "In random cases without a gap, a second search, twice as hard and on another potential, changed the easiest direction's value by 0.03 eV on average (2% of the mean value), and by over 0.1 eV in 4 of 32, and the other direction's by 0.02 eV on average (1% of the mean value), and by over 0.1 eV in 3 of 32. In tests, mostly of metals' grain boundaries, a new search in a cell of about twice the area changed the easiest direction's value by 0.15 eV on average (8% of the mean value), and by over 0.1 eV in 7 of 12, and the other direction's by 0.13 eV on average (6% of the mean value), and by over 0.1 eV in 3 of 11. One ordered boundary or interface at 0 K isn't a real one, which is more disordered and has many routes.", "lab_check": "This sort missed its lab check, of activation energies along wires' interfaces. Differences between liners or caps were off by 0.39 eV, or 128% of their measured size. Real liners and caps are often amorphous, and ours are crystals.", "clean_interface": {"method": "r²SCAN", "surface_cells_of_wire_and_partner": [13, 9], "angle_between_their_shortest_lattice_vectors_deg": 13.9, "wire_strain_percent": 0, "partner_principal_strains_percent": [-1.4, -1.4], "wire_thickness_A": 14.4, "partner_thickness_A": 10.3, "wire_atoms_in_a_full_layer": 13, "wire_atoms_added_at_the_interface": 0, "wires_outer_layers": [{"atoms": 13, "spacing_from_the_partners_first_layer_A": 1.86}], "pairs_across_the_interface": {"Cu-C": {"shortest_A": 1.98, "within_2.5_A": {"pairs_per_nm2": 26.4, "mean_A": 2.25}}, "Cu-Si": {"shortest_A": 2.51, "within_2.92_A": {"pairs_per_nm2": 16.7, "mean_A": 2.69}}}, "work_of_separation_J_m2": 3.07, "work_of_parting_one_layer_within_the_wire_J_m2": 3.39, "found_by": "learned potentials' searches over translations and the number of the wire's atoms, with the lowest forms relaxed in r²SCAN. The orientation and termination were chosen, and the interface was kept sharp."}, "doubts": ["Some of these results are doubtful; see the notes after them."], "in_the_perfect_crystal": [{"defect": "Ti on a site", "searched": {"PET-MAD": {"starts": 5, "forms": 1}, "r²SCAN": {"forms": 1}}, "forms": [{"form": "A", "Ti": {"neighbours_A": {"Cu": [2.57, 2.57, 2.57, 2.57, 2.57, 2.57, 2.57, 2.57, 2.57, 2.57, 2.57, 2.58]}, "next_atom_beyond_those_A": 3.57, "Voronoi_volume_A3": 12.0, "from_the_nearest_Cu_site_A": 0.0, "Bader_charge_e": 1.39, "moment_muB": 0.0}, "over_the_lowest_form_eV": {"r²SCAN": 0.0}}], "lowest_form_over_the_lowest_state_of_Ti_here_eV": {"r²SCAN": 0.0, "PBEsol": 0.0, "RPBE": 0.0}}, {"defect": "Ti in place of Cu, with one Cu vacancy", "searched": {"PET-MAD": {"starts": 20, "forms": 7, "paths": 17}, "r²SCAN": {"forms": 7, "paths": 2, "further_tops_looked_at": 5}}, "forms": [{"form": "A", "Ti": {"neighbours_A": {"Cu": [2.57, 2.57, 2.57, 2.57, 2.57, 2.57, 2.57, 2.57, 2.58, 2.58, 2.58, 2.58]}, "next_atom_beyond_those_A": 3.56, "Voronoi_volume_A3": 12.1, "from_the_nearest_Cu_site_A": 0.0, "Bader_charge_e": 1.39, "moment_muB": 0.0}, "emptiest_Cu_site_before_it_was_emptied": {"neighbours_A": {"Cu": [2.53, 2.53, 2.53, 2.53, 2.53, 2.53, 2.53, 2.53, 2.53, 2.53, 2.53, 2.53]}, "next_atom_beyond_those_A": 3.58, "Voronoi_volume_A3": 11.4}, "nearest_atom_to_that_site_now_A": 2.48, "Ti_to_that_A": 6.69, "over_the_lowest_form_eV": {"r²SCAN": 0.0}}, {"form": "B", "Ti": {"neighbours_A": {"Cu": [2.52, 2.53, 2.53, 2.53, 2.56, 2.56, 2.63, 2.63, 2.63, 2.63, 2.67]}, "next_atom_beyond_those_A": 3.39, "Voronoi_volume_A3": 13.3, "from_the_nearest_Cu_site_A": 0.17, "Bader_charge_e": 1.39, "moment_muB": 0.0}, "emptiest_Cu_site_before_it_was_emptied": {"neighbours_A": {"Cu": [2.53, 2.53, 2.53, 2.53, 2.53, 2.53, 2.53, 2.53, 2.53, 2.53, 2.53, 2.53]}, "next_atom_beyond_those_A": 3.58, "Voronoi_volume_A3": 11.4}, "nearest_atom_to_that_site_now_A": 2.36, "Ti_to_that_A": 2.36, "over_the_lowest_form_eV": {"r²SCAN": 0.01}}, {"form": "C", "Ti": {"neighbours_A": {"Cu": [2.57, 2.57, 2.57, 2.57, 2.57, 2.57, 2.57, 2.57, 2.57, 2.57, 2.58, 2.58]}, "next_atom_beyond_those_A": 3.56, "Voronoi_volume_A3": 12.0, "from_the_nearest_Cu_site_A": 0.0, "Bader_charge_e": 1.38, "moment_muB": 0.0}, "emptiest_Cu_site_before_it_was_emptied": {"neighbours_A": {"Cu": [2.53, 2.53, 2.53, 2.53, 2.53, 2.53, 2.53, 2.53, 2.53, 2.53, 2.53, 2.53]}, "next_atom_beyond_those_A": 3.58, "Voronoi_volume_A3": 11.4}, "nearest_atom_to_that_site_now_A": 2.49, "Ti_to_that_A": 5.65, "over_the_lowest_form_eV": {"r²SCAN": 0.05}}, {"form": "D", "Ti": {"neighbours_A": {"Cu": [2.56, 2.56, 2.57, 2.57, 2.57, 2.57, 2.57, 2.57, 2.57, 2.57, 2.57, 2.57]}, "next_atom_beyond_those_A": 3.56, "Voronoi_volume_A3": 12.0, "from_the_nearest_Cu_site_A": 0.01, "Bader_charge_e": 1.38, "moment_muB": 0.0}, "emptiest_Cu_site_before_it_was_emptied": {"neighbours_A": {"Cu": [2.53, 2.53, 2.53, 2.53, 2.53, 2.53, 2.53, 2.53, 2.53, 2.53, 2.53, 2.53]}, "next_atom_beyond_those_A": 3.58, "Voronoi_volume_A3": 11.4}, "nearest_atom_to_that_site_now_A": 2.49, "Ti_to_that_A": 3.58, "over_the_lowest_form_eV": {"r²SCAN": 0.07}}], "lowest_form_over_the_lowest_state_of_Ti_here_eV": {"r²SCAN": 1.14, "PBEsol": 1.23, "RPBE": 0.98}, "main_hops": [{"hop": 1, "between_forms": ["B", "B"], "atoms_that_move_A": [["Ti", 2.19]], "Ti_at_the_top": {"neighbours_A": {"Cu": [2.41, 2.41, 2.41, 2.41, 2.75, 2.75, 2.75, 2.76]}, "next_atom_beyond_those_A": 3.28, "Voronoi_volume_A3": 14.9, "Bader_charge_e": 1.4, "moment_muB": 0.33}, "top_over_its_two_ends_eV": {"r²SCAN": [0.57, 0.57]}, "top_over_the_lowest_form_eV": {"r²SCAN": 0.57}}, {"hop": 2, "between_forms": ["D", "B"], "atoms_that_move_A": [["Cu", 2.42]], "Cu_at_the_top": {"neighbours_A": {"Cu": [2.33, 2.33, 2.35, 2.35, 2.67, 2.74, 2.76], "Ti": [2.69]}, "next_atom_beyond_those_A": 3.25, "Voronoi_volume_A3": 14.4, "Bader_charge_e": -0.02, "moment_muB": 0.0}, "top_over_its_two_ends_eV": {"r²SCAN": [0.67, 0.73]}, "top_over_the_lowest_form_eV": {"r²SCAN": 0.74}}], "lowest_route_in_any_direction": {"hops_in_a_repeat": 5, "repeat_A": 2.53, "highest_hop": 2, "migration_barrier_eV": {"r²SCAN": 0.74, "PBEsol": 0.74, "RPBE": 0.63}}}, {"defect": "Ti as an interstitial, or on a site beside an interstitial Cu atom", "not_calculated": "The learned potential put this defect's forms, and any routes that it found, over 1 eV above another's."}], "at_the_interface": [{"defect": "Ti on a site", "searched": {"PET-MAD": {"starts": 26, "forms": 10}, "r²SCAN": {"forms": 1}}, "forms": [{"form": "A", "Ti": {"height_A": -0.35, "neighbours_A": {"C": [2.11, 2.12, 2.17]}, "next_atom_beyond_those_A": 2.55, "Voronoi_volume_A3": 11.4, "from_the_nearest_Cu_site_A": 0.66, "Bader_charge_e": 1.63, "moment_muB": 0.0}, "over_the_lowest_form_eV": {"r²SCAN": 0.0}}], "lowest_form_over_the_lowest_state_of_Ti_here_eV": {"r²SCAN": 0.0, "PBEsol": 0.0, "RPBE": 0.0}}, {"defect": "Ti in place of Cu, with one Cu vacancy", "searched": {"PET-MAD": {"starts": 240, "forms": 206, "paths": 137}, "r²SCAN": {"forms": 16, "paths": 9, "further_tops_looked_at": 2}}, "forms": [{"form": "A", "Ti": {"height_A": -0.34, "neighbours_A": {"C": [2.08, 2.11, 2.14]}, "next_atom_beyond_those_A": 2.52, "Voronoi_volume_A3": 12.3, "from_the_nearest_Cu_site_A": 0.67, "Bader_charge_e": 1.65, "moment_muB": 0.0}, "emptiest_Cu_site_before_it_was_emptied": {"height_A": -0.91, "neighbours_A": {"C": [2.29, 2.49, 2.94], "Cu": [2.43, 2.47, 2.47, 2.52, 2.55, 2.56, 2.57, 2.57, 2.61], "Si": [2.51]}, "next_atom_beyond_those_A": 3.51, "Voronoi_volume_A3": 11.3}, "nearest_atom_to_that_site_now_A": 2.13, "Ti_to_that_A": 2.33, "over_the_lowest_form_eV": {"r²SCAN": 0.0}}, {"form": "B", "Ti": {"height_A": -0.33, "neighbours_A": {"C": [2.07, 2.09, 2.16]}, "next_atom_beyond_those_A": 2.53, "Voronoi_volume_A3": 12.0, "from_the_nearest_Cu_site_A": 0.67, "Bader_charge_e": 1.65, "moment_muB": 0.0}, "emptiest_Cu_site_before_it_was_emptied": {"height_A": -0.87, "neighbours_A": {"C": [2.27, 2.46, 2.89], "Cu": [2.42, 2.49, 2.49, 2.54, 2.56, 2.57, 2.58, 2.6, 2.61], "Si": [2.71]}, "next_atom_beyond_those_A": 3.08, "Voronoi_volume_A3": 11.4}, "nearest_atom_to_that_site_now_A": 2.2, "Ti_to_that_A": 2.59, "over_the_lowest_form_eV": {"r²SCAN": 0.03}}, {"form": "C", "Ti": {"height_A": -0.33, "neighbours_A": {"C": [2.08, 2.1, 2.17]}, "next_atom_beyond_those_A": 2.54, "Voronoi_volume_A3": 11.5, "from_the_nearest_Cu_site_A": 0.67, "Bader_charge_e": 1.64, "moment_muB": 0.0}, "emptiest_Cu_site_before_it_was_emptied": {"height_A": -0.91, "neighbours_A": {"C": [2.29, 2.49, 2.94], "Cu": [2.43, 2.47, 2.47, 2.52, 2.55, 2.56, 2.57, 2.57, 2.61], "Si": [2.51]}, "next_atom_beyond_those_A": 3.51, "Voronoi_volume_A3": 11.3}, "nearest_atom_to_that_site_now_A": 2.08, "Ti_to_that_A": 4.78, "over_the_lowest_form_eV": {"r²SCAN": 0.05}}, {"form": "D", "Ti": {"height_A": -0.33, "neighbours_A": {"C": [2.09, 2.11, 2.12]}, "next_atom_beyond_those_A": 2.56, "Voronoi_volume_A3": 12.0, "from_the_nearest_Cu_site_A": 0.71, "Bader_charge_e": 1.64, "moment_muB": 0.0}, "emptiest_Cu_site_before_it_was_emptied": {"height_A": -0.96, "neighbours_A": {"C": [2.04], "Cu": [2.43, 2.46, 2.53, 2.54, 2.54, 2.54, 2.55, 2.55, 2.6]}, "next_atom_beyond_those_A": 2.83, "Voronoi_volume_A3": 11.3}, "nearest_atom_to_that_site_now_A": 1.62, "Ti_to_that_A": 3.06, "host_atoms_well_off_their_sites": 1, "over_the_lowest_form_eV": {"r²SCAN": 0.21}}, {"form": "E", "Ti": {"height_A": -0.32, "neighbours_A": {"C": [2.03, 2.1, 2.2]}, "next_atom_beyond_those_A": 2.48, "Voronoi_volume_A3": 11.8, "from_the_nearest_Cu_site_A": 1.03, "Bader_charge_e": 1.63, "moment_muB": 0.0}, "emptiest_Cu_site_before_it_was_emptied": {"height_A": -0.87, "neighbours_A": {"C": [2.27, 2.46, 2.89], "Cu": [2.42, 2.49, 2.49, 2.54, 2.56, 2.57, 2.58, 2.6, 2.61], "Si": [2.71]}, "next_atom_beyond_those_A": 3.08, "Voronoi_volume_A3": 11.4}, "nearest_atom_to_that_site_now_A": 2.0, "Ti_to_that_A": 2.66, "over_the_lowest_form_eV": {"r²SCAN": 0.5}}, {"form": "F", "Ti": {"height_A": -0.35, "neighbours_A": {"C": [2.06, 2.1, 2.19]}, "next_atom_beyond_those_A": 2.46, "Voronoi_volume_A3": 12.3, "from_the_nearest_Cu_site_A": 1.03, "Bader_charge_e": 1.65, "moment_muB": 0.0}, "emptiest_Cu_site_before_it_was_emptied": {"height_A": -0.96, "neighbours_A": {"C": [2.04], "Cu": [2.42, 2.47, 2.5, 2.54, 2.55, 2.56, 2.56, 2.56, 2.57], "Si": [2.71]}, "next_atom_beyond_those_A": 3.01, "Voronoi_volume_A3": 11.3}, "nearest_atom_to_that_site_now_A": 1.65, "Ti_to_that_A": 2.85, "host_atoms_well_off_their_sites": 3, "over_the_lowest_form_eV": {"r²SCAN": 0.55}}, {"form": "G", "Ti": {"height_A": -0.34, "neighbours_A": {"C": [1.99, 2.19, 2.2]}, "next_atom_beyond_those_A": 2.5, "Voronoi_volume_A3": 11.7, "from_the_nearest_Cu_site_A": 0.97, "Bader_charge_e": 1.63, "moment_muB": 0.0}, "emptiest_Cu_site_before_it_was_emptied": {"height_A": -0.91, "neighbours_A": {"C": [2.29, 2.49, 2.94], "Cu": [2.43, 2.47, 2.47, 2.52, 2.55, 2.56, 2.57, 2.57, 2.61], "Si": [2.51]}, "next_atom_beyond_those_A": 3.51, "Voronoi_volume_A3": 11.3}, "nearest_atom_to_that_site_now_A": 1.85, "Ti_to_that_A": 3.17, "over_the_lowest_form_eV": {"r²SCAN": 0.77}}], "lowest_form_over_the_lowest_state_of_Ti_here_eV": {"r²SCAN": 0.24, "PBEsol": 0.4, "RPBE": 0.21}, "main_hops": [{"hop": 1, "between_forms": ["F", "one that isn't listed"], "atoms_that_move_A": [["Ti", 2.04]], "Ti_at_the_top": {"height_A": -0.69, "neighbours_A": {"C": [2.1, 2.25], "Cu": [2.33, 2.43, 2.59], "Si": [2.49]}, "next_atom_beyond_those_A": 2.79, "Voronoi_volume_A3": 13.6, "Bader_charge_e": 1.61, "moment_muB": 0.0}, "top_over_the_lowest_form_eV": {"r²SCAN": 1.74}}, {"hop": 2, "between_forms": ["E", "D"], "atoms_that_move_A": [["Ti", 2.92]], "Ti_at_the_top": {"height_A": -0.71, "neighbours_A": {"C": [2.16, 2.4, 2.51], "Si": [2.42], "Cu": [2.46, 2.48, 2.5]}, "next_atom_beyond_those_A": 2.82, "Voronoi_volume_A3": 13.3, "Bader_charge_e": 1.59, "moment_muB": -0.0}, "top_over_its_two_ends_eV": {"r²SCAN": [1.25, 1.55]}, "top_over_the_lowest_form_eV": {"r²SCAN": 1.75}}, {"hop": 3, "between_forms": ["F", "G"], "atoms_that_move_A": [["Cu", 2.89]], "Cu_at_the_top": {"height_A": -0.87, "neighbours_A": {"Cu": [2.26, 2.36, 2.68, 2.78, 2.82], "C": [2.27, 2.41], "Ti": [2.47], "Si": [2.69]}, "next_atom_beyond_those_A": 2.98, "Voronoi_volume_A3": 13.8, "Bader_charge_e": 0.19, "moment_muB": 0.0}, "top_over_its_two_ends_eV": {"r²SCAN": [1.2, 0.99]}, "top_over_the_lowest_form_eV": {"r²SCAN": 1.76}}], "lowest_route_along_[-101]": {"highest_hop": 3, "migration_barrier_eV": {"r²SCAN": 1.76, "PBEsol": 1.8, "RPBE": 1.63}}, "lowest_route_along_[1-21]": {"highest_hop": 3, "migration_barrier_eV": {"r²SCAN": 1.76, "PBEsol": 1.8, "RPBE": 1.63}}}, {"defect": "Ti as an interstitial, or on a site beside an interstitial Cu atom", "not_calculated": "The learned potential put this defect's forms, and any routes that it found, over 1 eV above another's."}], "result": {"in the perfect crystal": {"carried_in_r²SCAN_by": "Ti in place of Cu, with one Cu vacancy", "activation_energy_eV": {"r²SCAN": 1.87, "PBEsol": 1.97, "RPBE": 1.62}}, "along [-101]": {"carried_in_r²SCAN_by": "Ti in place of Cu, with one Cu vacancy", "activation_energy_eV": {"r²SCAN": 2.0, "PBEsol": 2.2, "RPBE": 1.84}}, "along [1-21]": {"carried_in_r²SCAN_by": "Ti in place of Cu, with one Cu vacancy", "activation_energy_eV": {"r²SCAN": 2.0, "PBEsol": 2.2, "RPBE": 1.84}}, "segregation_energy_eV_negative_if_bound": {"r²SCAN": -1.97, "PBEsol": -1.96, "RPBE": -1.82}, "easiest_top_over_the_lowest_state_in_the_perfect_crystal_eV": {"r²SCAN": 0.02, "PBEsol": 0.24, "RPBE": 0.02}, "easiest_direction_less_the_perfect_crystal_eV": {"r²SCAN": 0.13, "PBEsol": 0.23, "RPBE": 0.22}, "agreement": "The methods agree on the sign. In r²SCAN, PBEsol and RPBE the activation energy is higher along the interface. They span 0.10 eV, or 43% of the largest.", "with_the_segregation_energy_counted": {"about": "That difference plus the segregation energy is the change in the activation energy of the flux of Ti, while it's dilute and in equilibrium with the perfect crystal. A strongly bound one soon fills its sites, and then gains less.", "easiest_direction_less_the_perfect_crystal_eV": {"r²SCAN": -1.85, "PBEsol": -1.73, "RPBE": -1.6}, "agreement": "The methods agree on the sign. In r²SCAN, PBEsol and RPBE that flux has a lower activation energy along the interface. They span 0.25 eV, or 14% of the largest."}, "log10_rates": {"about": "The common logarithm of (kT/h) exp(−E/kT), per second, with that activation energy as E. The prefactor is assumed, and entropies and correlation are left out, so it may be off by a few powers of ten.", "at_100_C": {"easiest direction": {"r²SCAN": -14.1, "PBEsol": -16.8, "RPBE": -12.0, "spread": 4.8}, "perfect crystal": {"r²SCAN": -12.4, "PBEsol": -13.7, "RPBE": -9.0, "spread": 4.7}}, "at_400_C": {"easiest direction": {"r²SCAN": -1.8, "PBEsol": -3.3, "RPBE": -0.6, "spread": 2.7}, "perfect crystal": {"r²SCAN": -0.9, "PBEsol": -1.6, "RPBE": 1.0, "spread": 2.6}}}}, "structures": {"of": "Ti in place of Cu, with one Cu vacancy, at the interface, relaxed in r²SCAN", "cell_A": [[8.8487, 2.1895, 0.0], [-6.3205, 6.5684, 0.0], [0.0, 0.0, 24.6943]], "interface_at_z_A": 12.35, "symbols": "C C C C C C C C C Si Si Si Si Si Si Si Si Si Cu Cu Cu Cu Cu Cu Cu Cu Cu Cu Cu Cu Cu C C C C C C C C C Si Si Si Si Si Si Si Si Si C C C C C C C C C Si Si Si Si Si Si Si Si Si C C C C C C C C C Si Si Si Si Si Si Si Si Si Cu Cu Cu Cu Cu Cu Cu Cu Cu Cu Cu Cu Cu Cu Cu Cu Cu Cu Cu Cu Cu Cu Cu Cu Cu Cu Cu Cu Cu Cu Cu Cu Cu Cu Cu Cu Cu Cu Cu Cu Cu Cu Cu Cu Cu Cu Cu Cu Cu Cu Cu Cu Cu Cu Cu Cu Cu Cu Cu Cu Cu Cu Cu Cu Cu Cu Cu Cu Cu Cu Cu Cu Cu Cu Cu Cu Ti", "lowest_form_A": [[4.63, 6.55, 20.83], [0.0, 0.0, 20.83], [1.68, 5.85, 20.83], [-2.1, 2.19, 20.83], [5.89, 1.47, 20.83], [-1.26, 5.11, 20.84], [3.79, 3.65, 20.83], [-3.38, 7.29, 20.83], [0.86, 2.93, 20.83], [-2.52, 3.89, 21.5], [-4.64, 6.06, 21.48], [3.36, 5.35, 21.5], [-0.4, 1.71, 21.48], [1.25, 7.56, 21.48], [0.43, 4.63, 21.5], [5.48, 3.18, 21.5], [-1.69, 6.81, 21.5], [2.54, 2.43, 21.5], [5.08, 4.35, 23.7], [3.79, 6.54, 23.66], [0.0, 0.0, 23.53], [-1.2, 2.2, 23.7], [-2.51, 4.33, 23.79], [-3.81, 6.51, 23.7], [1.3, 2.2, 23.66], [0.04, 4.42, 23.79], [-1.32, 6.58, 23.79], [3.76, 2.18, 23.7], [2.54, 4.41, 23.7], [1.23, 6.62, 23.7], [6.3, 2.21, 23.66], [-0.49, 8.06, 13.2], [3.76, 3.64, 13.24], [2.96, 0.75, 13.24], [1.64, 5.83, 13.28], [0.8, 2.92, 13.28], [-0.03, 0.01, 13.32], [-1.28, 5.07, 13.23], [6.71, 4.39, 13.27], [-4.23, 4.38, 13.3], [1.24, 7.55, 13.86], [5.5, 3.21, 13.93], [-1.67, 6.73, 13.86], [3.34, 5.38, 13.88], [2.43, 2.45, 13.94], [-4.66, 6.08, 13.88], [0.39, 4.61, 13.9], [-0.46, 1.7, 13.89], [-2.54, 3.89, 13.89], [5.45, 3.16, 15.8], [3.35, 5.35, 15.78], [2.51, 2.43, 15.8], [1.23, 7.54, 15.77], [0.4, 4.62, 15.79], [-0.44, 1.71, 15.8], [-1.7, 6.81, 15.76], [-2.54, 3.89, 15.8], [-4.64, 6.09, 15.78], [7.15, 2.68, 16.42], [5.04, 4.88, 16.43], [4.2, 1.94, 16.42], [2.93, 7.06, 16.4], [2.09, 4.14, 16.43], [1.24, 1.21, 16.42], [-0.01, 6.32, 16.42], [-0.86, 3.41, 16.43], [-2.97, 5.59, 16.41], [5.05, 4.86, 18.31], [2.94, 7.06, 18.3], [2.1, 4.14, 18.31], [7.15, 2.68, 18.31], [-0.01, 6.33, 18.31], [-0.85, 3.41, 18.32], [4.2, 1.94, 18.3], [-2.96, 5.6, 18.31], [1.25, 1.22, 18.31], [-2.11, 2.19, 18.94], [4.62, 6.57, 18.94], [3.78, 3.65, 18.94], [-0.01, 0.0, 18.93], [1.67, 5.85, 18.94], [0.84, 2.92, 18.94], [5.89, 1.46, 18.94], [-1.27, 5.11, 18.95], [-3.38, 7.29, 18.94], [6.36, 3.67, 1.09], [5.07, 5.83, 1.12], [-5.04, 5.83, 1.05], [0.05, 1.45, 1.06], [-1.22, 3.65, 1.12], [-2.5, 5.83, 1.12], [2.57, 1.45, 1.09], [1.32, 3.64, 1.11], [0.03, 5.85, 1.12], [5.09, 1.48, 1.12], [3.83, 3.65, 1.11], [2.54, 5.84, 1.09], [1.3, 8.05, 1.05], [7.65, 2.92, 3.14], [-2.47, 2.92, 3.17], [-3.74, 5.11, 3.16], [1.33, 0.72, 3.14], [0.07, 2.91, 3.16], [-1.2, 5.11, 3.18], [-2.46, 7.3, 3.17], [2.6, 2.91, 3.17], [1.33, 5.1, 3.16], [0.07, 7.31, 3.16], [5.13, 2.93, 3.17], [3.84, 5.11, 3.17], [2.59, 7.3, 3.13], [-2.44, 4.38, 5.22], [-3.69, 6.57, 5.22], [1.36, 2.18, 5.22], [0.1, 4.37, 5.22], [-1.15, 6.58, 5.23], [3.9, 2.19, 5.24], [2.62, 4.37, 5.23], [1.37, 6.57, 5.22], [6.42, 2.2, 5.23], [5.14, 4.39, 5.23], [3.88, 6.57, 5.21], [0.1, 0.0, 5.2], [-1.17, 2.19, 5.22], [-1.14, 3.65, 7.27], [-2.39, 5.85, 7.28], [2.67, 1.46, 7.29], [1.4, 3.62, 7.29], [0.15, 5.83, 7.28], [5.2, 1.46, 7.32], [3.92, 3.64, 7.32], [2.66, 5.83, 7.28], [1.4, 8.03, 7.27], [6.43, 3.66, 7.3], [5.18, 5.85, 7.28], [-4.93, 5.85, 7.26], [0.12, 1.46, 7.27], [0.12, 2.93, 9.34], [-1.08, 5.13, 9.32], [-2.33, 7.3, 9.41], [2.71, 2.86, 9.42], [1.45, 5.05, 9.35], [0.19, 7.26, 9.36], [5.21, 2.9, 9.44], [3.97, 5.1, 9.36], [2.7, 7.29, 9.33], [7.72, 2.93, 9.33], [-2.39, 2.98, 9.35], [-3.62, 5.16, 9.32], [1.39, 0.75, 9.32], [1.3, 2.29, 11.38], [0.14, 4.45, 11.42], [2.81, 4.32, 11.43], [1.57, 6.44, 11.36], [6.57, 2.04, 11.36], [5.32, 4.42, 11.45], [4.12, 6.6, 11.36], [0.13, -0.0, 11.34], [-1.18, 2.23, 11.39], [-2.24, 4.67, 11.4], [-3.72, 6.68, 11.32], [4.14, 2.0, 12.01]], "top_of_the_easiest_route_A": [[4.63, 6.55, 20.83], [0.0, 0.0, 20.83], [1.68, 5.85, 20.83], [-2.1, 2.19, 20.83], [5.89, 1.47, 20.83], [-1.26, 5.11, 20.84], [3.79, 3.65, 20.83], [-3.38, 7.29, 20.83], [0.86, 2.93, 20.83], [-2.52, 3.89, 21.5], [-4.64, 6.06, 21.48], [3.36, 5.35, 21.5], [-0.4, 1.71, 21.48], [1.25, 7.56, 21.48], [0.43, 4.63, 21.5], [5.48, 3.18, 21.5], [-1.69, 6.81, 21.5], [2.54, 2.43, 21.5], [5.08, 4.35, 23.7], [3.79, 6.54, 23.66], [0.0, 0.0, 23.53], [-1.2, 2.2, 23.7], [-2.51, 4.33, 23.79], [-3.81, 6.51, 23.7], [1.3, 2.2, 23.66], [0.04, 4.42, 23.79], [-1.32, 6.58, 23.79], [3.76, 2.18, 23.7], [2.54, 4.41, 23.7], [1.23, 6.62, 23.7], [6.3, 2.21, 23.66], [-0.45, 8.12, 13.29], [3.76, 3.73, 13.3], [2.9, 0.83, 13.21], [1.66, 5.91, 13.3], [0.77, 2.98, 13.24], [0.02, 0.11, 13.23], [-1.32, 5.18, 13.27], [6.69, 4.47, 13.26], [-4.23, 4.44, 13.28], [1.24, 7.62, 13.85], [5.44, 3.24, 13.89], [-1.7, 6.88, 13.88], [3.34, 5.43, 13.89], [2.53, 2.56, 13.95], [-4.65, 6.1, 13.91], [0.38, 4.71, 13.85], [-0.53, 1.77, 13.92], [-2.56, 3.96, 13.93], [5.45, 3.22, 15.8], [3.35, 5.41, 15.8], [2.49, 2.48, 15.81], [1.25, 7.6, 15.77], [0.4, 4.67, 15.77], [-0.45, 1.75, 15.8], [-1.72, 6.87, 15.78], [-2.55, 3.95, 15.81], [-4.65, 6.14, 15.79], [7.13, 2.72, 16.42], [5.03, 4.92, 16.43], [4.2, 2.0, 16.42], [2.93, 7.1, 16.42], [2.08, 4.2, 16.42], [1.23, 1.26, 16.43], [-0.02, 6.38, 16.4], [-0.86, 3.46, 16.43], [-2.96, 5.64, 16.43], [5.05, 4.89, 18.32], [2.94, 7.09, 18.31], [2.09, 4.17, 18.31], [7.15, 2.7, 18.31], [-0.02, 6.36, 18.3], [-0.85, 3.44, 18.31], [4.2, 1.98, 18.31], [-2.96, 5.62, 18.31], [1.25, 1.25, 18.31], [-2.11, 2.22, 18.94], [4.62, 6.59, 18.94], [3.78, 3.68, 18.94], [-0.01, 0.03, 18.94], [1.67, 5.87, 18.94], [0.84, 2.95, 18.94], [5.88, 1.49, 18.94], [-1.27, 5.14, 18.95], [-3.38, 7.32, 18.94], [6.36, 3.58, 1.09], [5.08, 5.75, 1.11], [-5.03, 5.75, 1.06], [0.05, 1.37, 1.04], [-1.22, 3.57, 1.12], [-2.5, 5.75, 1.13], [2.58, 1.37, 1.09], [1.32, 3.56, 1.11], [0.03, 5.78, 1.12], [5.1, 1.4, 1.12], [3.83, 3.57, 1.11], [2.55, 5.76, 1.09], [1.3, 7.97, 1.06], [7.67, 2.77, 3.14], [-2.46, 2.77, 3.16], [-3.73, 4.96, 3.16], [1.34, 0.57, 3.13], [0.08, 2.76, 3.15], [-1.19, 4.96, 3.17], [-2.44, 7.15, 3.18], [2.61, 2.76, 3.16], [1.34, 4.95, 3.16], [0.08, 7.16, 3.17], [5.14, 2.78, 3.18], [3.86, 4.95, 3.16], [2.6, 7.15, 3.14], [-2.41, 4.16, 5.21], [-3.67, 6.35, 5.22], [1.38, 1.96, 5.21], [0.12, 4.15, 5.22], [-1.14, 6.35, 5.23], [3.91, 1.97, 5.24], [2.64, 4.15, 5.22], [1.38, 6.35, 5.22], [6.44, 1.98, 5.23], [5.16, 4.16, 5.23], [3.9, 6.34, 5.21], [0.12, -0.22, 5.2], [-1.15, 1.96, 5.22], [-1.1, 3.35, 7.27], [-2.36, 5.55, 7.27], [2.68, 1.16, 7.31], [1.43, 3.34, 7.27], [0.17, 5.53, 7.29], [5.22, 1.18, 7.29], [3.93, 3.35, 7.3], [2.69, 5.54, 7.27], [1.41, 7.75, 7.28], [6.46, 3.37, 7.31], [5.21, 5.56, 7.27], [-4.9, 5.55, 7.26], [0.15, 1.16, 7.28], [0.25, 2.53, 9.33], [-1.02, 4.7, 9.36], [-2.29, 6.94, 9.33], [2.71, 2.51, 9.44], [1.5, 4.68, 9.36], [0.21, 6.9, 9.34], [5.22, 2.59, 9.38], [4.02, 4.78, 9.35], [2.69, 6.93, 9.3], [7.72, 2.61, 9.38], [-2.29, 2.62, 9.37], [-3.6, 4.78, 9.29], [1.41, 0.36, 9.38], [-0.65, 2.89, 11.48], [-0.98, 5.95, 11.4], [4.02, 1.74, 11.47], [3.04, 3.95, 11.41], [1.51, 6.0, 11.34], [6.41, 1.63, 11.36], [5.63, 4.0, 11.44], [3.98, 6.27, 11.36], [-0.0, -0.49, 11.3], [-2.53, 4.14, 11.45], [-3.54, 6.22, 11.29], [1.3, 1.47, 12.0]]}, "notes_on_the_results": {"doubts": ["For Ti in place of Cu, with one Cu vacancy, at the interface: at its highest point in either direction the two sides have sheared by 0.5 Å, which one defect couldn't do to a wide interface, so that barrier may depend on the cell's width."]}, "run_times": ["search for forms and paths on the learned potential PET-MAD, 14 runs (107 to 163 atoms): 2 to 3,021 s each on 8 vCPUs (AMD EPYC, Intel Xeon).", "search for forms and paths on the learned potential PET-MAD, 2 runs (162 to 164 atoms): 1,933 to 5,185 s each on 16 vCPUs (Intel Xeon).", "force constants on the learned potential PET-MAD, from which DFT's optimiser starts, 11 runs (162 to 163 atoms): 65 to 248 s each on 8 vCPUs (AMD EPYC, Intel Xeon).", "r²SCAN relaxations of forms, paths and saddles in the DFT code, 13 runs (162 to 163 atoms): 23 to 118 s each on one H100.", "r²SCAN single point, with a search for lower electronic states, in the DFT code, 18 runs (107 to 163 atoms): 27 to 46 s each on one H100.", "PBEsol stresses of the perfect crystal, for its lattice, in the DFT code (1 atoms): 4 s on 16 vCPUs (AMD EPYC).", "PBEsol single point, with a search for lower electronic states, in the DFT code, 9 runs (107 to 163 atoms): 21 to 44 s each on one H100.", "RPBE stresses of the perfect crystal, for its lattice, in the DFT code (1 atoms): 5 s on 16 vCPUs (AMD EPYC).", "RPBE single point, with a search for lower electronic states, in the DFT code, 9 runs (107 to 163 atoms): 22 to 39 s each on one H100.", "PBEsol single point, with a search for lower electronic states, in the DFT code (163 atoms): 26 s on one H200.", "RPBE single point, with a search for lower electronic states, in the DFT code (163 atoms): 27 s on one H200.", "r²SCAN relaxations of forms, paths and saddles in the DFT code, 12 runs (107 to 108 atoms): 187 to 1,778 s each on 8 vCPUs (AMD EPYC, AMD EPYC 9755).", "r²SCAN single point, with a search for lower electronic states, in the DFT code, 2 runs (108 atoms): 371 to 647 s each on 16 vCPUs (AMD EPYC, Intel Xeon 6975P-C).", "PBEsol single point, with a search for lower electronic states, in the DFT code (108 atoms): 364 s on 8 vCPUs (AMD EPYC).", "RPBE single point, with a search for lower electronic states, in the DFT code (108 atoms): 389 s on 8 vCPUs (AMD EPYC)."]}